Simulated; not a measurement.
{"formula": "Ag2CdSnSe2S2", "space_group": "Fmm2", "property": "Seebeck coefficient against doping and temperature", "of": {"carriers": "holes"}, "method": {"name": "Boltzmann equation at a constant relaxation time, on r²SCAN's bands with spin–orbit coupling and without rVV10", "program": "The DFT code and BoltzTraP2 26.3.1", "known_error": "In our tests on 18 doped crystals with gaps under 1 eV in r²SCAN, it missed 76 measured coefficients by 24 μV/K in the median, and nine in ten by under 100."}, "notes": ["BoltzTraP2 interpolated the bands from 205 k-points that symmetry leaves distinct, and misses further points near the edges by about 1 meV.", "The undoped values hang on the gap, and the coefficient above all on the assumption that electrons and holes have the same relaxation time. At 300 K they hold only for a perfect crystal, since a real one's defects can outnumber so few carriers.", "Each mass is that of one parabolic band with as many holes and the same conductivity or Seebeck coefficient. Those are of the holes alone, and count the undoped crystal's own among them.", "While one sign of carrier conducts, the coefficient depends on how the relaxation time changes with energy, and not on its length. The second set of values has scattering in proportion to the density of states, which in doped crystals missed measurements by more, nearly always falling short, and sometimes had the wrong sign.", "Doping only moves the Fermi level in the static crystal's bands, which is crude at 10²¹ per cm³. Phonon drag and polarons are left out, and whether the crystal can be so doped or so heated isn't calculated.", "The remaining notes are on the crystal's structure and ground state.", "r²SCAN+rVV10 puts Cu's and Ag's filled d levels too high, so such a compound's gap is typically 0.6 to 1.1 eV too narrow, and can close."], "caution": "Some of these results are doubtful; see the notes after them.", "values": {"net_doping_per_cm3": [1e+18, 1e+19, 1e+20, 1e+21], "seebeck_coefficient_microvolt_per_K": {"300 K": [489, 297, 139, 77], "600 K": [25, 418, 260, 125], "900 K": [-113, 126, 320, 160]}, "seebeck_coefficient_with_scattering_by_density_of_states_microvolt_per_K": {"300 K": [395, 215, 61, 25], "600 K": [-309, -98, 136, 48], "900 K": [-173, -228, -49, 73]}, "seebeck_coefficient_by_axis_microvolt_per_K": {"a": {"300 K": [485, 292, 136, 76], "600 K": [214, 425, 254, 117], "900 K": [1, 265, 314, 146]}, "b": {"300 K": [531, 342, 190, 108], "600 K": [-279, 393, 344, 181], "900 K": [-211, -112, 376, 229]}, "c": {"300 K": [503, 310, 143, 65], "600 K": [-95, 400, 253, 123], "900 K": [-172, 10, 312, 166]}}, "conductivity_over_relaxation_time_1e18_per_ohm_m_s": {"300 K": [0.053, 0.51, 4.2, 27], "600 K": [0.11, 0.37, 3.3, 26], "900 K": [0.76, 0.61, 2.8, 23]}, "conductivity_over_relaxation_time_by_axis_1e18_per_ohm_m_s": {"a": {"300 K": [0.13, 1.2, 9.8, 62], "600 K": [0.18, 0.83, 7.6, 56], "900 K": [0.94, 1.0, 6.1, 50]}, "b": {"300 K": [0.0053, 0.053, 0.53, 7.2], "600 K": [0.078, 0.073, 0.66, 7.9], "900 K": [0.71, 0.39, 0.82, 8.8]}, "c": {"300 K": [0.027, 0.26, 2.3, 13], "600 K": [0.081, 0.2, 1.7, 12], "900 K": [0.63, 0.42, 1.5, 12]}}, "undoped_seebeck_coefficient_microvolt_per_K": {"300 K": -361, "600 K": -191, "900 K": -131}, "undoped_seebeck_coefficient_with_scattering_by_density_of_states_microvolt_per_K": {"300 K": -548, "600 K": -258, "900 K": -165}, "undoped_seebeck_coefficient_by_axis_microvolt_per_K": {"a": {"300 K": -153, "600 K": -68, "900 K": -30}, "b": {"300 K": -590, "600 K": -305, "900 K": -212}, "c": {"300 K": -454, "600 K": -247, "900 K": -181}}, "undoped_conductivity_over_relaxation_time_1e18_per_ohm_m_s": {"300 K": 0.0021, "600 K": 0.16, "900 K": 0.81}, "undoped_conductivity_over_relaxation_time_by_axis_1e18_per_ohm_m_s": {"a": {"300 K": 0.0028, "600 K": 0.19, "900 K": 0.97}, "b": {"300 K": 0.0019, "600 K": 0.15, "900 K": 0.78}, "c": {"300 K": 0.0016, "600 K": 0.13, "900 K": 0.69}}, "undoped_carriers_of_each_sign_per_cm3": {"300 K": 6300000000000000.0, "600 K": 6e+17, "900 K": 3.9e+18}, "fermi_level_below_the_valence_band_top_eV": {"300 K": [-0.08, -0.02, 0.06, 0.2], "600 K": [-0.23, -0.12, 0.01, 0.18], "900 K": [-0.32, -0.25, -0.07, 0.14]}, "conductivity_mass_in_electron_masses": {"300 K": [0.53, 0.55, 0.67, 1.0], "600 K": [0.78, 0.79, 0.85, 1.1], "900 K": [0.99, 0.99, 1.0, 1.2]}, "seebeck_mass_in_electron_masses": {"300 K": [0.97, 0.99, 1.2, 2.7], "600 K": [1.5, 1.6, 1.7, 2.4], "900 K": [1.9, 1.9, 2.0, 2.2]}, "highest_power_factor_over_relaxation_time_1e10_W_per_m_K2_s": {"300 K": 16, "600 K": 40, "900 K": 60}, "doping_at_that_power_factor_per_cm3": {"300 K": 9e+20, "600 K": 9e+20, "900 K": 1e+21}, "seebeck_coefficient_at_that_power_factor_microvolt_per_K": {"300 K": 82, "600 K": 129, "900 K": 160}, "with_a_coefficient_of_at_least_100_microvolt_per_K": {"highest_power_factor_over_relaxation_time_1e10_W_per_m_K2_s": {"300 K": 12}, "doping_at_that_power_factor_per_cm3": {"300 K": 4e+20}, "seebeck_coefficient_at_that_power_factor_microvolt_per_K": {"300 K": 100}}, "gap_of_these_bands_eV": 0.34}, "structure": {"cell": {"a": 8.147, "b": 8.372, "c": 12.096}, "sites": [["Ag", "8b", 0.25, 0.25, 0], ["Cd", "4a", 0, 0, 0.2307], ["Sn", "4a", 0, 0, 0.7364], ["Se", "8c", 0, 0.2445, 0.8604], ["S", "8d", 0.2376, 0, 0.6143]], "relaxed_in": "r²SCAN+rVV10", "starting_structure": "a calculated one from the Open Quantum Materials Database"}, "ground_state": {"method": "r²SCAN+rVV10", "program": "dft", "energy_above_hull_meV_per_atom": 24, "magnetic_order": "none"}, "notes_on_the_results": {"notes": ["The undoped crystal's own electrons and holes change the coefficient by 10 μV/K or more up to 10¹⁹ per cm³ at 600 K and up to 10²⁰ at 900 K, and the second set's often at heavier doping and lower temperature too. Those values, of which some even have their sign reversed, hang on the gap, and on giving electrons and holes the same relaxation time. r²SCAN usually makes a gap too narrow. HSE06 gives these bands a gap of 0.91 eV.", "The bands have a gap of 0.34 eV, against a gap of 0.35 eV without spin–orbit coupling.", "Within 0.3 eV of their top, the valence bands have maxima at Γ (one valley), at Γ (one valley, 0.14 eV lower) and at the zone-boundary point k = (1, 0, 0) (one valley, 0.15 eV lower). Here k is in the reciprocal axes of the conventional cell. Valleys with a barrier of under 15 meV between them count as one.", "The values without an axis are for grains of all orientations side by side. It can conduct under 5% as well along b as it does at best, so the coefficient there is of little use, and a few carriers of the other sign can set it.", "The highest power factor is sought among the dopings of 10¹⁷ to 10²¹ per cm³ that give the coefficient the carriers' own sign, and leave the Fermi level within 0.5 eV of the gap. At 900 K it is still rising at one of those limits. At 300 K its coefficient is under 100 μV/K in size, so the carriers' own conduction of heat would leave a poor thermoelectric."]}, "run_times": {"this_property": ["r²SCAN single point, 2 runs (8 atoms): 11 s (45 k-points) and 28 s (180 k-points) on 4 vCPUs (AMD EPYC).", "r²SCAN single point with band energies, 3 runs (8 atoms, 128 k-points): from 12 s (bands at 4 k-points) to 45 s (bands at 110 k-points) on 4 vCPUs (AMD EPYC), summing to 77 s.", "r²SCAN+SOC single point with band energies, 4 runs (8 atoms, 96 k-points): from 22 s (bands at 27 k-points) to 57 s (bands at 100 k-points) on 16 vCPUs (AMD EPYC), summing to 2.2 min.", "BoltzTraP2, band interpolation and Boltzmann transport (8 atoms, 10 bands, 205 irreducible k-points): 10 s on 4 vCPUs (AMD EPYC).", "BoltzTraP2, band interpolation and search for valleys (8 atoms, 10 bands, 205 irreducible k-points): 12 s on 4 vCPUs (AMD EPYC).", "Together these used 45 vCPU-minutes."]}}